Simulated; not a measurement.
{"formula": "AgSn2TeS3", "space_group": "R-3m", "property": "surface energy and band edges", "of": {"face": "(0 1 -1 5)", "terminations": ["Sn (out of 3 Sn), with Ag at 0.45 Å and 2 S at 1.18 Å beneath it as cut", "Te, with S at 0.33 Å, 2 Sn (out of 3 Sn) at 1.04 Å and Ag at 1.49 Å beneath it as cut"]}, "method": {"name": "r²SCAN+rVV10 on a slab", "program": "dft"}, "notes": ["The cut isn't flat, but goes round some atoms.", "The cut breaks 5.8 Sn–S (2.58 to 2.88 Å), 2.9 Ag–Te (3.37 Å), 1.0 Ag–S (2.45 Å) and 1.0 Sn–Te (2.95 Å) bonds per nm², for the two new faces together.", "The slab's two sides differ, so its energy and stress are their means, and any pair of numbers is in the order of the terminations.", "The slab is bare and stoichiometric. A learned potential (PET-OMat) chose its cut.", "The values leave out spin–orbit coupling.", "The remaining notes are on the crystal's structure and ground state.", "r²SCAN+rVV10 puts Cu's and Ag's filled d levels too high, so such a compound's gap is typically 0.6 to 1.1 eV too narrow, and can close."], "caution": "Some of these results are doubtful; see the notes after them.", "structure": {"cell": {"a": 7.841, "c": 20.267}, "sites": [["Ag", "6c", 0, 0, 0.4261], ["Sn", "3a", 0, 0, 0], ["Sn", "9d", 0.5, 0, 0.5], ["Te", "6c", 0, 0, 0.2597], ["S", "18h", 0.153, 0.847, 0.0982]], "relaxed_in": "r²SCAN+rVV10", "starting_structure": "a calculated one from the Alexandria database", "slab": {"atoms": 70, "thickness_A": 17.4, "surface_cell": {"a": 7.84, "b": 13.75, "gamma": 73.4}}}, "values": {"mean_surface_energy_J_per_m2": null, "ionisation_energy_eV": null, "electron_affinity_eV": null}, "ground_state": {"method": "r²SCAN+rVV10", "program": "dft", "energy_above_hull_meV_per_atom": 60, "magnetic_order": "none"}, "notes_on_the_results": {"notes": ["As cut, the slab seems to have an electric field inside, from a polar cut or from charge that passes between its sides, and it wasn't relaxed. Another termination of this face needn't have one. Such a field tilts a slab's levels, and makes its energy depend on its thickness. So its figures are unreliable, and none is given as a value."], "on_the_method": {"known_error": "None applies, since it gives no value."}}, "run_times": {"this_property": ["The learned potential PET-OMat, first guess at the structure, which DFT may not use (14 atoms): 14 s on 4 vCPUs (AMD EPYC).", "The learned potential PET-OMat, screening and relaxations of candidate slabs, 3 runs (at most 128 atoms): from 99 s (1 face) to 6.5 min (13 faces) on 16 vCPUs, summing to 11 min.", "r²SCAN+rVV10 relaxation in a fixed cell, 6 runs (cell with vacuum): from 56 s (56 atoms, 6 k-points, 7 steps) to 9.6 min (140 atoms, 4 k-points, 10 steps) on 16 vCPUs, summing to 22 min.", "r²SCAN+rVV10 single point, 19 runs: from 14 s (28 atoms, 60 k-points) to 6.0 min (70 atoms, 28 k-points, cell with vacuum) on 16 vCPUs, summing to 30 min.", "r²SCAN+rVV10 single point, 2 runs (14 atoms): 37 s (96 k-points) and 51 s (160 k-points) on 4 vCPUs (Intel Xeon).", "r²SCAN+rVV10 single point with band energies, 3 runs (cell with vacuum): from 96 s (84 atoms, 12 k-points, bands at 14 k-points) to 11 min (140 atoms, 6 k-points, bands at 14 k-points) on 16 vCPUs, summing to 19 min.", "r²SCAN+rVV10 single point with band energies, 2 runs (14 atoms, bands at 1 k-point): 12 s (50 k-points) and 13 s (4×4×4 k-mesh) on 4 vCPUs (Intel Xeon).", "HSE06 single point with band energies (14 atoms, 50 k-points, bands at 1 k-point): 49 s on 16 vCPUs (Intel Xeon).", "HSE06 single point (14 atoms, 50 k-points): 90 s on 16 vCPUs (AMD EPYC).", "HSE06 single point, 2 runs (cell with vacuum): 5.3 min (56 atoms, 6 k-points) and 8.6 min (84 atoms, 4 k-points) on 16 vCPUs (AMD EPYC).", "Together these used 26 vCPU-hours.", "These runs were for 6 cuts of its faces together."]}}